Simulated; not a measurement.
{"formula": "La2YCo2", "space_group": "C2/c", "property": "Bader charges", "method": {"name": "r²SCAN, with Bader's analysis of the density", "program": "our DFT code", "known_error": "In our tests on over 100 crystals, our DFT code's and VASP's mean charges of an element differed by 0.01 e in the median, and by about 0.3 e at most, in perchlorates, where our DFT code's match a calculation with all the electrons."}, "notes": ["A Bader charge is not an oxidation state: in a salt it's usually smaller, and in an alloy it also counts how the atoms share the space.", "Our own script averages the atoms' charges, and gives any maximum of the density on a bond between two like atoms of a non-metal or metalloid to those atoms.", "Electrons between the atoms, as in an electride, count as an atom's unless the density has a maximum there.", "The remaining notes are on the crystal's structure and ground state.", "r²SCAN puts the magnetic metals Cr, Fe and Co too low in energy beside many of their compounds, so one that has been made can seem unstable, most of all where that element is among its competing phases.", "r²SCAN can give a metal moments that are too large, or that the real one lacks, and can choose the wrong order."], "structure": {"cell": {"a": 11.376, "b": 6.395, "c": 7.373, "beta": 108.8}, "sites": [["La", "8f", 0.1647, 0.1061, 0.1537], ["Y", "4e", 0, 0.5432, 0.25], ["Co", "8f", 0.1749, 0.3388, 0.5423]], "relaxed_in": "r²SCAN", "starting_structure": "a calculated one from the Alexandria database"}, "values": {"mean_charges_e": {"La": 0.93, "Y": 1.23, "Co": -1.54}, "mean_basin_volumes_Å3": {"La": 27.6, "Y": 20.5, "Co": 25.7}}, "ground_state": {"method": "r²SCAN", "program": "our DFT code", "energy_above_hull_meV_per_atom": 124, "magnetic_order": "antiferromagnetic"}, "run_times": {"this_property": ["Our DFT code, r²SCAN single point with Bader charges (10 atoms, 384 k-points, spin-polarised): 2.0 min on 16 vCPUs (AMD EPYC)."]}}